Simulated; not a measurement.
{"formula": "Gd3ScO", "space_group": "Pm-3m", "property": "surface energy and work function", "of": {"face": "(1 1 0)", "terminations": ["GdScO, with 2 Gd at 1.74 Å beneath it as cut", "2 Gd, with GdScO at 1.73 Å beneath it as cut"]}, "method": {"name": "r²SCAN on a slab", "program": "dft", "known_error": "In our r²SCAN tests on four faces of Fe and Ni, work functions were 0.25 to 1.0 eV too low, and Fe's mean surface energy matched measurement; other magnets' are untested."}, "notes": ["The slab was started in the crystal's magnetic order, and no other was tried at the face.", "The surface stress is rough: in our test on one face of a metal, it went from 0.8 to 1.9 N/m with the mesh and the thickness.", "The moments are sizes, for each element's outermost atoms, however deep those lie. Each is within a sphere whose radius is about 0.4 of its atom's shortest bond, so a change in that bond at the face changes the value by that alone.", "The cut breaks 17.5 Gd–Gd (3.44 to 3.53 Å), 17.5 Gd–Sc (3.44 to 3.53 Å) and 5.8 Gd–O (2.45 Å) bonds per nm², for the two new faces together.", "The slab's two sides differ, so its energy and stress are their means, and any pair of numbers is in the order of the terminations.", "The slab is bare and stoichiometric. A learned potential (PET-OMat, with Tb for Gd) chose its cut and starting positions, from which r²SCAN relaxed it, with its middle held. A reconstruction may have been missed, and no other thickness was tried.", "The remaining notes are on the crystal's structure and ground state.", "r²SCAN can give a metal moments that are too large, or that the real one lacks, and can choose the wrong order."], "caution": "The crystal's structure or ground state is in some doubt; see the notes after the results.", "values": {"mean_surface_energy_J_per_m2": 1.24, "work_function_eV": [2.76, 2.87], "mean_tensile_surface_stress_averaged_over_directions_N_per_m": 0.5, "outer_atoms_move_out_from_slab_middle_A": [{"Sc": -0.03, "Gd": 0.02, "O": -0.33}, {"Gd": -0.05}], "moment_within_spheres_of_topmost_atoms_μB": [{"Sc": 0.79, "Gd": 7.19}, {"Sc": 0.4, "Gd": 7.02}], "their_moment_within_spheres_in_the_crystal_μB": [{"Sc": 0.58, "Gd": 7.12}, {"Sc": 0.58, "Gd": 7.07}]}, "structure": {"cell": {"a": 4.921}, "sites": [["Gd", "3c", 0, 0.5, 0.5], ["Sc", "1a", 0, 0, 0], ["O", "1b", 0.5, 0.5, 0.5]], "relaxed_in": "r²SCAN", "starting_structure": "a calculated one from the Alexandria database", "slab": {"atoms": 30, "thickness_A": 10.4, "surface_cell": {"a": 6.94, "b": 9.9, "gamma": 90.0}}}, "ground_state": {"method": "r²SCAN", "program": "dft", "energy_above_hull_meV_per_atom": 116, "magnetic_order": "antiferromagnetic"}, "notes_on_the_results": {"notes": ["Another cut of this face gives 1.14 J/m².", "Another cut of this face gives 1.2 J/m².", "The remaining notes are on the crystal's structure and ground state.", "In its magnetic order, a distortion strains the crystal by up to 0.6% and shifts atoms by up to 0.06 Å, which is averaged out in the structure that is given."]}, "run_times": {"this_property": ["The learned potential PET-OMat, first guess at the structure, which DFT may not use (10 atoms): 6 s on 4 vCPUs (AMD EPYC).", "The learned potential PET-OMat, screening and relaxations of candidate slabs, 3 runs (at most 96 atoms): from 60 s (1 face) to 3.4 min (7 faces) on 16 vCPUs, summing to 5.8 min.", "r²SCAN relaxation in a fixed cell, 6 runs (spin-polarised, cell with vacuum): from 3.0 min (30 atoms, 24 k-points, 4 steps) to 14 min (40 atoms, 18 k-points, 7 steps) on 16 vCPUs (AMD EPYC), summing to 43 min.", "r²SCAN single point, 9 runs (spin-polarised): from 44 s (10 atoms, 1,008 k-points) to 9.4 min (40 atoms, 40 k-points, cell with vacuum) on 16 vCPUs (AMD EPYC), summing to 49 min.", "Together these used 26 vCPU-hours.", "These runs were for 6 cuts of its faces together."]}}